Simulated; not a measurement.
{"formula": "Ca3WO6", "space_group": "R-3", "property": "point defect", "of": {"defect": "Nb on W's site", "site": ["W", "3b", 0, 0, 0.5]}, "method": {"name": "HSE06 supercell at one k-point, with the atoms held where r²SCAN left them after a search in PBEsol, and corrected for its size", "program": "VASP 6.6.1, with our DFT code for the band gap and the permittivities, and pydefect 0.10.1 for the correction", "known_error": "Only two deep acceptors' levels were checked, which were 0.06 and 0.13 eV deeper than measured; it binds localised holes less deeply than our study in r²SCAN, by up to 2 eV in the widest gaps."}, "notes": ["Where Nb has a partly filled d or f shell, its levels are less sure, since its structures and spins come from semilocal functionals, and a hybrid too can misplace such a shell.", "This Nb has no valence electron left to give once the defect's charge is −1, so at +1 the further holes are on the host's atoms. Only the nearest neighbours are listed, so longer bonds may be left out.", "In such a compound of W, HSE06's gap may be too wide as well as too narrow, and the levels' depths err with it.", "The remaining notes are on the crystal's structure and ground state.", "In a wide-gap oxide of Ti, V, Nb, Ta, Mo or W, the gap in r²SCAN is typically 0 to 15% below the measured edge of absorption, by our tests."], "caution": "Some of these results are doubtful; see the notes after them.", "values": {"host_band_gap_eV": 4.88, "stable_charges": [1, -1], "further_charges_may_be_stable": true, "transition_levels": [{"charges": "+1/-1", "above_valence_band_eV": 1.18, "below_conduction_band_eV": 3.69}]}, "structure": {"cell": {"a": 9.358, "c": 10.968}, "sites": [["Ca", "18f", 0.0415, 0.2697, 0.2057], ["W", "3a", 0, 0, 0], ["W", "3b", 0, 0, 0.5], ["O", "18f", 0.0261, 0.1773, 0.896], ["O", "18f", 0.0275, 0.1852, 0.4039]], "relaxed_in": "r²SCAN", "starting_structure": "a calculated one from the Alexandria database"}, "ground_state": {"method": "r²SCAN", "program": "our DFT code", "energy_above_hull_meV_per_atom": 0, "magnetic_order": "none"}, "notes_on_the_results": {"notes": ["Charges from +3 to −1 were calculated, in a supercell of 80 atoms whose images lie 11.0 Å apart. There, at one mean-value k-point, away from Γ, VASP relaxed 15 defect structures with PBEsol, and then, with r²SCAN, the best at each charge that the defect held. A relaxation stops, often at its first step in the second functional, once it is predicted to gain under 4 meV more in the first or 8 meV in the second, and that gain is counted. One that runs out of steps may have up to 50 meV left. The size correction (after Kumagai and Oba) uses a static permittivity of 12.3 to 14.2 by axis. Of two sites it is on the one that is lowest at a charge of −1, by 0.07 eV in PBEsol. Its other charges were started only there, and on another site its levels may differ.", "VASP then ran HSE06 on four of the defect's structures and on the perfect cell, with the atoms held. Those are the states that were stable in r²SCAN or might become so, with any other spin that lay lowest in PBEsol but that neither of the two could hold, and the hybrid hasn't tested any other charge. The valence-band top is the perfect cell's highest level, moved by r²SCAN's step from its k-point to the true top, and the gap of 4.9 eV is HSE06's by our DFT code. These values leave out spin–orbit coupling, which narrows the ground state's gap by 0.07 eV.", "As the Fermi level rises through the gap, the defect's charge goes from +1 to −1. (+1/−1) lies 1.18 eV above the valence-band top and 3.69 eV below the conduction-band bottom. It takes more than one electron at once, but there the charge 0 lies 0.06 eV higher, so near that a negative U isn't shown.", "Counting from the valence-band top, the study from r²SCAN's energies, in the same gap, has (+1/0) unsettled at 0.54 eV; (0/−1) at 1.48 eV. That study's energy at a charge of 0 isn't plain r²SCAN's, whose self-interaction tends to spread a carrier. The trapped hole's energy is taken from its orbital, as calculated in the same structure without that carrier.", "At a charge of −1, it has 6 O at 2.02 Å, where W had 6 O at 1.93 Å. At a charge of +1, it has 6 O at 1.89 to 2.18 Å, where W had 6 O at 1.93 Å, and lies 0.3 Å off the site, and two O have formed a bond of 1.53 Å.", "With self-interaction taken out, the study in r²SCAN traps a hole 1.48 eV from the valence-band top, at a charge of 0. Methods can differ by half an eV or more on such a carrier, even on one structure."]}, "run_times": {"this_property": ["Our DFT code, r²SCAN single point (20 atoms, 54 k-points): 12 s on 4 vCPUs (AMD EPYC).", "Our DFT code, HSE06 single point with band energies (20 atoms, 3×3×3 k-mesh, bands at 2 k-points): 48 s on 16 vCPUs (AMD EPYC).", "Our DFT code, r²SCAN single point with band energies (20 atoms, 81 k-points, bands at 4 k-points): 12 s on 4 vCPUs (AMD EPYC).", "Our DFT code, r²SCAN DFPT Γ-point phonons, permittivity and Born charges with their ground state (20 atoms, 54 k-points, further k-points of its own for the field's response): 42 s on 16 vCPUs (AMD EPYC).", "pydefect, finite-size charge corrections, 24 runs: 2 to 4 s each on 4 vCPUs, summing to 53 s.", "Its runs, timed or not, include those on the perfect crystal, and the semilocal search for the defect's structures."]}}